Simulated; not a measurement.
{"formula": "Li2MnBr4", "space_group": "Cmmm", "property": "altermagnetism and spin splitting", "method": {"name": "r²SCAN+U (U = 1.7 eV on Mn)", "program": "dft", "known_error": "Its classing of a given order agreed with a second analysis for all 137 antiferromagnets in our tests, so it is as sure as the calculated order and structure."}, "notes": ["The remaining notes are on the crystal's structure and ground state.", "In our tests on five chlorides and bromides, the gap in r²SCAN with a U was up to 1.5 eV too narrow.", "r²SCAN+U can choose the wrong magnetic order, or give one to a crystal that really has none."], "values": {"is_altermagnet": false, "largest_spin_moment_within_a_sphere_μB": 4.57}, "structure": {"cell": {"a": 7.798, "b": 11.061, "c": 3.885}, "sites": [["Li", "4e", 0.25, 0.25, 0], ["Mn", "2c", 0.5, 0, 0.5], ["Br", "4g", 0.259, 0, 0], ["Br", "4j", 0, 0.2563, 0.5]], "relaxed_in": "r²SCAN+U (U = 1.7 eV on Mn)", "starting_structure": "a calculated one from the Materials Project"}, "ground_state": {"method": "r²SCAN+U", "program": "dft", "energy_above_hull_meV_per_atom": 3, "magnetic_order": "antiferromagnetic"}, "notes_on_the_results": {"notes": ["In the calculated order, spins are parallel out to 3.89 Å, and opposed in all of the Mn–Mn pairs at 6.77 Å and in none at 7.77 Å. The real crystal's pattern can be another.", "It isn't an altermagnet, since a translation takes one spin's atoms to the other's, which makes the two spins' bands the same at every k-point. None of the orders that were searched is one."]}}